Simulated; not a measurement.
{"film": "amorphous In–Al–Zn oxide (In:Al:Zn = 3:1:2)", "defect": "one added H", "series": "Added H atoms in amorphous In–Al–Zn oxide (In:Al:Zn = 3:1:2), from site to site", "method": "Plane-wave PAW DFT in our DFT code, at the one k-point (¼, ¼, ¼) and at the film's own fixed lattice. r²SCAN found the structures, with the middle of a smooth cutoff at 330 eV in the searches and then at 540 eV. HSE06, DD-PBE0 and HISS are single points at those structures, at 510 eV. DD-PBE0 has 1/ε∞ = 0.274 of exact exchange, by the film's calculated ε∞, and HISS is a double range-separated hybrid. An even number of electrons was relaxed without spin, and then tested for a lower magnetic state in r²SCAN, but in the hybrids only at saddles with a narrow gap. \"HSE06, relaxed\" is no single point, but has each structure converged again in HSE06. At each charge DFT relaxed starting structures about the site, and for a full shell that stayed there a learned potential proposed more. The lowest form at the site was taken, which needn't be the lowest in the cell. Where hops were searched, it then settled, step by step, into any lower minimum that it reaches with its electrons kept, either over less than 0.2 eV or, if that minimum is no hop away, by a way no higher than its lowest hop. Values are for the settled form unless they say otherwise. H was searched throughout one sphere, of radius 3.5 Å about an O, so its forms lie at different places. At +1 it's a hydroxyl. At −1 it was searched as H⁻ on metal, and separately as a hydroxyl beside two electrons that metals trap within 4.2 Å of the H, and a level takes the lower of those in each method unless it says otherwise. That second search mostly began by drawing two metals together as the O between them made way, or by making room for a lone pair on any Sn, Sb or Ge. It had no learned potential, hops or settling, so how fast its form arises is unknown, and charge 0 wasn't started from it. A formation energy has the Fermi level at the conduction edge, counts O from ½O₂ and H from ½H₂ at rest, and has Kumagai and Oba's correction for a charge's images. A level (q/q′) is the Fermi level at which those charges tie. Levels are counted from the same method's conduction edge in the perfect cell, with its atoms at rest, so a negative one is in the gap and a positive one in the band. That edge is at Γ, from a 2×2×2 mesh. Electrons that spread over more than a quarter of the atoms are the band's, and give no value. Atoms' shares and charges, lengths and harmonic wavenumbers are r²SCAN's. A free energy adds the ideal gas and three modes for each atom that comes or goes, and no other change in the film's vibrations or edges. To see whether the glass itself had relaxed, each full shell's form was undone, with any missing O put back in the best of up to 25 holes. A form one hop away wasn't, and may include such a gain. It's the end of one of the lowest few hops, and others may end lower. A metal counts as bonded to O and to H within 2.65 and 2.45 Å for In, 2.35 and 2.2 Å for Al and 2.5 and 2.25 Å for Zn. A bond to O is broken or made if it passes that by 0.15 Å on both sides. Coordinates are in Å from the O, the vacant site, the H or the middle of two H.", "film's_making": "The film is modelled by 6 cubic and periodic cells of 154 atoms, with no surface and no hydrogen of their own. They're fully oxidised (In at +3, Al at +3, Zn at +2), so no cation dopes them, and they have no carriers. A learned potential cooled each from a melt, at 30 K/ps from 1,900 to 700 K, at no pressure. Its cations began mixed at random, and cells so small can't show whether they would separate. r²SCAN relaxed the cells to zero pressure, though a cube keeps a shear stress, mostly of 1 to 2 GPa, and aged them: it put a vacancy (neutral, and +2) or a proton at each O, or a hydride beside each metal atom, relaxed, undid that and relaxed again, and kept forms that were over 0.04 eV lower with no O–O or metal–metal bond. A wider search can still find lower ones. A sputtered or ALD film isn't made so, and its structure may differ.", "known_errors": "A random sample of defects was repeated, across some tens of amorphous oxides of In or Sn with various other cations. At the same structures, 34 r²SCAN levels differed in VASP by 0.03 eV, and 70 formation energies by 0.05 (root mean squares; 2 and 4% of the gap). From each method's conduction edge, 136 levels lay on average 0.53 eV higher in r²SCAN than in the RPA with G₀W₀'s edge, and 0.38 higher in HSE06 (20 and 14% of G₀W₀'s gap). DD-PBE0's and HISS's differed from the RPA's by 2 and 4% of it (root mean squares), though their gaps are 19 and 23% wider. None of those was a one-electron level, or that of a hydroxyl's own search. At 16 sites in ten oxides with other cations than In, Ga and Zn, about 50% more starts were added to r²SCAN's search for a hydroxyl at −1. Fourteen kept their energy within 0.05 eV. One came out 0.09 eV higher, and one 0.74 lower, which lowers its level by about a third of r²SCAN's gap. The following tests are of the same methods in amorphous In–Ga–Zn oxides. At 34 sites r²SCAN's search was repeated with twice the effort and another seed. Of their 60 forms, 49 kept their energy within 0.05 eV. Seven came out lower, by up to 0.4 eV (about 30% of r²SCAN's gap), and four higher, by up to 0.75. Forms in five compositions were relaxed again in cells eight times as large, in r²SCAN at the lower cutoff and with no new search. Some bare vacancies then gave their electrons to the band, and fell by 0.4 to 1.5 eV (30% of r²SCAN's gap or more), so the small cell can hold forms that a film wouldn't. They were all three neutral ones whose filled level lay within 0.3 eV of the conduction edge, three of 13 from there to 0.7, and seven of nine at +1 within 0.6, but none of 13 deeper forms. With electrons kept at the defect, 39 levels moved by 0.05 eV (root mean square; 4% of that gap), and 81 formation energies by 0.06, but 20 others, in which more than five atoms move over 0.5 Å, by 0.18 (15%). Those tests were made before the hydroxyl was searched at −1. With about twice the starts its energy stayed within 0.05 eV at 17 of 24 sites, fell at six, by up to 0.3 eV (about 25% of r²SCAN's gap), and rose at one, by 0.4. A site then also starts from the whole cell's other minima, which lowered about one in eight, by a median of 0.3 eV and up to 1.2. Others may be missed by as much. In cells eight times as large, 20 forms with two electrons trapped beside one H were relaxed again too. Five of the nine whose filled level lay over r²SCAN's conduction edge or within 0.3 eV of it gave them to the band, but none of 11 deeper ones. With their electrons kept, their levels moved by 0.05 eV (root mean square; 3% of r²SCAN's gap). With the hydroxyl, 13 r²SCAN levels differed in VASP by 0.02 eV (2% of the gap), and 11 lay on average 0.57 eV over the RPA's, HSE06's 0.36 over, DD-PBE0's 0.04 under and HISS's 0.06 over (19, 12, 1 and 2% of G₀W₀'s gap). The correction for images puts its whole charge at the H, which by a model of two point charges lowers its level by about 0.02 eV.", "lab_check": "Nothing that this method gives for defects in this film has been checked against measurements. Against six measured amorphous oxides with Sn or Mg, HSE06's gaps were on average 31% too narrow, and HISS's and DD-PBE0's 12 and 15% off (root mean squares). What follows is of the same method in oxides of In, Ga and Zn alone. We found no measured thermodynamic level or formation energy of this defect in an amorphous film, so those and their trends with composition are unchecked. r²SCAN and HSE06 make H a shallow donor in crystalline ZnO, In₂O₃ and β-Ga₂O₃, as H or muonium is observed to be, while DD-PBE0 and HISS put its (+1/−1) level 0.3 eV under β-Ga₂O₃'s conduction edge. In dense amorphous InGaZnO₄ each method makes the lowest H⁺ stabler than the lowest H⁻ up to the conduction edge, in all eight cells, and in HSE06 no neutral atom was stable at any of 58 sites, as measured carriers and muons imply. A hydroxyl beside two trapped electrons, which was searched after that check, is stabler than the cell's lowest H⁺ at the edge in one of them in DD-PBE0 and HISS, and in none in r²SCAN or HSE06. With no bar set, H⁻'s filled level there (at the 50 or so sites where it stood out from the valence band) was on average 27% shallower in HSE06 than a measured state that grows with H but may be OH's, and 3 to 6% deeper in HISS and DD-PBE0. Five of hydrogen's harmonic wavenumbers in crystalline ZnO and In₂O₃ were 5.3% from measured ones in r²SCAN (root mean square, with the stretches' anharmonicity taken out), which just misses our bar of 5%. HSE06's gap of amorphous InGaZnO₄ is 21% under measured ones, and DD-PBE0's and HISS's are 8 to 9% over.", "cell": {"atoms": "In33 Al11 Zn22 O88", "side_Å": 12.48, "film's_density_g/cm³": 5.88}, "site": "cell 1, site 139, an O that was chosen at random, apart from its cell's others", "cell's_gap_eV": {"r²SCAN": 1.4, "HSE06": 2.49, "DD-PBE0": 3.41, "HISS": 3.39, "HSE06, relaxed": 2.54}, "calculated_static_permittivity_in_the_correction": 13.8, "charges": [{"charge": "+1", "starting_structures": "52, of which 16 went to another place or bonding", "hydrogen_is": "a hydroxyl", "hydrogen": [{"nearest_O_Å": 0.982, "next_O_Å": 1.84, "between_those_O_Å": 2.81, "nearest_O's_metals": "Zn at 1.94 Å (4 O), In at 2.20 Å (6 O)", "Bader_charge_e": 0.59}], "from_the_chosen_site_Å": 4.03, "film's_change": {"furthest_move": "O by 0.71 Å", "move_over_0.5_Å": "2 O and 1 In", "bonds_broken": "1 In–O", "bonds_made": "1 In–O"}, "atoms_within_3.5_Å_xyz": "H 0.00 0.00 0.00; O -0.93 -0.27 -0.19; O 1.58 0.82 0.44; In -1.76 1.06 1.35; Zn -1.24 -2.01 -0.97; In 2.37 -0.62 -0.85; O -0.17 0.52 2.68; Zn 0.87 2.67 0.37; O -1.11 2.69 0.09; O 2.20 -1.91 0.88; In 2.03 0.05 2.34; Al 0.84 -2.95 1.30; O -0.37 -2.34 2.41; O -0.11 -3.42 -0.11", "H's_wavenumbers_cm⁻¹": [3369, 1173, 669], "formation_energy_eV": {"r²SCAN": -1.13, "HSE06": -1.07, "DD-PBE0": -0.7, "HISS": -0.82, "HSE06, relaxed": -1.03}, "of_which_the_images'_correction_in_r²SCAN_eV": 0.1, "to_add_for_a_free_energy_eV": {"for its H, against 0.05 bar of H₂": {"100 °C": 0.44}}}, {"charge": "0", "searched_without": "any start from the hydroxyl beside trapped electrons, which with one electron may be a form too, and the lowest", "starting_structures": "2, of which 2 gave electrons to the conduction band", "no_form": "r²SCAN found none here, and the hybrids weren't tried."}, {"charge": "−1", "searched_as": "H⁻ on metal", "starting_structures": "45, of which 5 went to another place or bonding and 1 gave electrons to the conduction band", "hydrogen_is": "H on metal", "hydrogen": [{"nearest_O_Å": 2.545, "its_metals": "In at 1.79 Å (5 O), In at 2.37 Å (6 O)", "Bader_charge_e": -0.44}], "from_the_chosen_site_Å": 2.59, "film's_change": {"furthest_move": "O by 1.46 Å", "move_over_0.5_Å": "3 O and 2 Zn", "bonds_broken": "1 In–O and 3 Zn–O", "bonds_made": "1 In–O, 1 Al–O and 2 Zn–O"}, "atoms_within_3.5_Å_xyz": "H 0.00 0.00 0.00; In 1.39 -0.04 -1.12; In -2.08 -0.94 0.66; O -0.80 -0.71 2.31; O -0.53 -2.60 0.23; O 0.26 1.51 -2.22; O -2.26 -0.68 -1.44; O 2.48 -1.34 0.28; O -2.55 1.24 0.57; In 0.95 -2.16 1.70; Zn -1.21 2.28 1.47; O 2.58 1.54 0.02; In -1.02 -2.37 -1.86; O 1.25 -2.10 -2.08; Al 0.34 0.30 3.23; Zn 3.14 0.24 1.33; Zn -2.62 1.65 -1.47; O 1.89 -0.51 2.82", "H's_wavenumbers_cm⁻¹": [1590, 717, 549], "highest_filled_Kohn–Sham_level_with_over_8%_on_H,_where_near_or_over_the_valence_edge_eV": {"r²SCAN": -1.22, "HSE06": -2.05, "DD-PBE0": -2.94, "HISS": -2.87, "HSE06, relaxed": -2.09}, "formation_energy_eV": {"r²SCAN": 1.14, "HSE06": 1.04, "DD-PBE0": 0.66, "HISS": 0.76, "HSE06, relaxed": 1.0}, "of_which_the_images'_correction_in_r²SCAN_eV": 0.09, "a_lower_form_one_hop_away": {"hop": "from H on metal to a hydroxyl", "barrier_in_r²SCAN_eV": 1.77, "formation_energy_eV": {"r²SCAN": 0.99, "HSE06": 0.83, "DD-PBE0": 0.51, "HISS": 0.85, "HSE06, relaxed": 0.78}}, "to_add_for_a_free_energy_eV": {"for its H, against 0.05 bar of H₂": {"100 °C": 0.29}}}, {"charge": "−1", "searched_as": "a hydroxyl beside two trapped electrons", "starting_structures": "98, of which 44 gave electrons to the conduction band, 10 went to another place or bonding and 4 trapped their charge elsewhere in the film", "hydrogen_is": "a hydroxyl", "hydrogen": [{"nearest_O_Å": 0.968, "next_O_Å": 2.39, "between_those_O_Å": 2.97, "nearest_O's_metals": "Zn at 2.12 Å (4 O), In at 2.25 Å (6 O), Zn at 2.27 Å (4 O)", "Bader_charge_e": 0.57}], "trapped_electrons": {"of_the_highest_filled_level": "In with 4 O has 25% (and gains 0.79 e), Zn with 4 O has 14% (and gains 0.24 e)", "closest_of_those_metals": "In–Zn at 2.80 Å, against 3.32 in the perfect film"}, "from_the_chosen_site_Å": 3.26, "film's_change": {"furthest_move": "O by 1.84 Å", "move_over_0.5_Å": "2 O and 1 Zn", "bonds_broken": "1 In–O and 1 Zn–O", "bonds_made": "1 Zn–O"}, "atoms_within_3.5_Å_xyz": "H 0.00 0.00 0.00; O 0.27 -0.92 0.13; O 0.43 1.01 -2.13; Zn -0.02 -2.08 -1.62; In 2.14 -1.01 1.38; Zn -1.18 -2.20 1.30; O 2.73 0.73 0.07; In 2.35 0.08 -1.95; O 1.62 0.46 2.77; O -3.30 0.31 -0.06; Zn -1.18 0.44 -3.07; Zn -2.57 1.83 1.10; O -1.58 -1.42 -2.57; O -1.13 2.09 2.38; In -1.36 -0.05 3.08; O -0.76 -3.35 -0.38", "H's_wavenumbers_cm⁻¹": [3721, 812, 609], "trapped_electrons'_Kohn–Sham_level_eV": {"r²SCAN": -0.42, "HSE06": -1.0, "DD-PBE0": -1.83, "HISS": -1.52, "HSE06, relaxed": -1.09}, "formation_energy_eV": {"r²SCAN": 0.3, "HSE06": 0.0, "DD-PBE0": -0.4, "HISS": -0.35, "HSE06, relaxed": -0.04}, "of_which_the_images'_correction_in_r²SCAN_eV": 0.05, "to_add_for_a_free_energy_eV": {"for its H, against 0.05 bar of H₂": {"100 °C": 0.43}}, "relaxed_at_+1,_in_r²SCAN_at_the_lower_cutoff": {"over_the_form_given_at_+1_eV": 0.24, "film's_furthest_atom_from_its_first_place_Å": 0.75}}], "level_(+1/−1)_from_the_conduction_edge_eV": {"r²SCAN": 0.71, "HSE06": 0.53, "DD-PBE0": 0.15, "HISS": 0.23, "HSE06, relaxed": 0.5}, "that_level_with_each_form_at_−1_eV": {"searched as H⁻ on metal": {"r²SCAN": 1.13, "HSE06": 1.06, "DD-PBE0": 0.68, "HISS": 0.79, "HSE06, relaxed": 1.02}, "searched as a hydroxyl beside two trapped electrons": {"r²SCAN": 0.71, "HSE06": 0.53, "DD-PBE0": 0.15, "HISS": 0.23, "HSE06, relaxed": 0.5}}, "that_level_with_the_lower_forms_one_hop_away_eV": {"r²SCAN": 0.71, "HSE06": 0.53, "DD-PBE0": 0.15, "HISS": 0.23, "HSE06, relaxed": 0.5}, "stable_charge_at_the_conduction_edge,_before_any_hop": {"r²SCAN": "+1", "HSE06": "+1", "DD-PBE0": "+1", "HISS": "+1", "HSE06, relaxed": "+1"}, "those_methods_agree_on_it": true, "notes": ["At charge +1, it settled outside the places or the bonding that were searched, and the values are for where it went.", "In the first form at −1, the film doesn't go back once the defect is undone, but in r²SCAN stays 0.32 eV over where it began.", "In the second form at −1, the film doesn't go back once the defect is undone, but in r²SCAN stays 0.40 eV over where it began."], "note_on_the_runs": "A run of rough relaxations has up to four, with the time of all and the steps of the longest.", "run_times": ["rough r²SCAN relaxations of a search, in our DFT code, 59 runs (154 to 155 atoms): 72 to 1,286 s each on 4 vCPUs (AMD EPYC, AMD EPYC 9755, Intel Xeon).", "relaxations with a learned potential, and not DFT, 2 runs (155 atoms): 5 s each on one shared H100.", "r²SCAN relaxation and single point, in our DFT code, 6 runs (154 to 155 atoms): 122 to 280 s each on 8 vCPUs (AMD EPYC, Intel Xeon).", "single points in HSE06, DD-PBE0, HISS, with the search for lower states, in our DFT code, 4 runs (154 to 155 atoms): 36 to 40 s each on one H100.", "HSE06 relaxation and single point, in our DFT code, 4 runs (154 to 155 atoms): 21 to 27 s each on one H100.", "r²SCAN force constants by finite differences, in our DFT code, 3 runs (155 atoms): 185 to 581 s each on 8 vCPUs (AMD EPYC, AMD EPYC 9755, Intel Xeon).", "the molecule H₂ in each method, in our DFT code (2 atoms): 158 s on 8 vCPUs (AMD EPYC).", "single points in r²SCAN, HSE06, DD-PBE0, HISS, with the search for lower states, in our DFT code (154 atoms): 97 s on one H100.", "single points in HSE06, with the search for lower states, in our DFT code (154 atoms): 32 s on one H100."]}